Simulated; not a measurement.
{"formula": "GdRu2", "space_group": "Fd-3m", "property": "magnetic moments under pressure", "method": {"name": "r²SCAN, from cells of slightly less and more volume with the shape and atoms relaxed, at 0 K", "program": "dft", "known_error": "In our tests of r²SCAN on three strongly magnetic metals, the net moment's fall with pressure was within 12% of the measured one in two of them, but three times too small in YFe₂, and in 29 crystals whose d ln m/d ln V was 1 or more, another meta-GGA found no magnetic order in half, and typically differed by a factor of two in the rest."}, "notes": ["The remaining notes are on the crystal's structure and ground state.", "r²SCAN can give a metal moments that are too large, or that the real one lacks, and can choose the wrong order."], "caution": "The crystal's structure or ground state is in some doubt; see the notes after the results.", "values": {"log_moment_slope_with_log_volume": 0.54, "hydrostatic_bulk_modulus_GPa": 158}, "structure": {"origin_choice": 2, "cell": {"a": 7.582}, "sites": [["Gd", "8a", 0.125, 0.125, 0.125], ["Ru", "16d", 0.5, 0.5, 0.5]], "relaxed_in": "r²SCAN", "starting_structure": "a calculated one from the Materials Project"}, "ground_state": {"method": "r²SCAN", "program": "dft", "energy_above_hull_meV_per_atom": 0, "magnetic_order": "ferrimagnetic"}, "notes_on_the_results": {"notes": ["With 2% less and more volume (steps of 0.02 in ln V), and the shape and atoms relaxed, in the same magnetic order, the pressure changes by +3.29 and −3.01 GPa, which is a bulk modulus of 158 GPa.", "The integral of the spin density's size, which is 3.23 μB per atom, changes by −1.08% when squeezed and by +1.08% when stretched, so d ln m/d ln V is 0.54. The net moment changes by +0.041 and −0.042 μB per formula unit.", "The remaining notes are on the crystal's structure and ground state.", "The ground state leaves out spin–orbit coupling, which is strong on Ru, and can change or remove the moments, and with them the order and any gap."]}, "run_times": {"this_property": ["r²SCAN relaxation in a fixed cell, 3 runs (6 atoms, 9×9×9 k-mesh, spin-polarised, 1 step): 4 to 7 s each on 16 vCPUs, summing to 18 s."]}}